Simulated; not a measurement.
{"formula": "C10H14N2O6S2", "space_group": "P2_1/c", "property": "effective masses", "method": {"name": "r²SCAN+rVV10 without spin–orbit coupling or phonons, as the bare bands' conductivity masses, averaged over each edge's carriers at 300 K", "program": "The DFT code and BoltzTraP2 26.3.1"}, "notes": ["A carrier's mass is the harmonic mean over directions.", "The distance to the next band is the least at one k-point, among the states within 0.1 eV of the edge.", "Values are capped at 50 mₑ. A heavier mass is only rough, and the interpolation's noise can make it far too light.", "Coordinates of k are in the reciprocal axes of the conventional cell.", "The remaining notes are on the crystal's structure and ground state.", "In a crystal of molecules, the gap in r²SCAN+rVV10 was typically 35 to 45% narrower than by G₀W₀ in our tests."], "values": {"electron_mass_mₑ": 4.0, "electron_masses_by_direction_mₑ": {"along b": 1.6, "along c": 8.4, "normal to the bc plane": "over 50"}, "electron_density_of_states_mass_mₑ": 4.8, "effective_density_of_conduction_states_at_300_K_per_cm3": 2.6e+20, "conduction_bottom_at": "zone-boundary point k = (0.5, 0, 0)", "distance_to_the_next_conduction_band_eV": 0.0, "hole_mass_mₑ": 3.4, "hole_masses_by_direction_mₑ": {"along c": 2.2, "along b": 2.3, "normal to the bc plane": "over 50"}, "hole_density_of_states_mass_mₑ": 3.9, "effective_density_of_valence_states_at_300_K_per_cm3": 1.9e+20, "valence_top_at": "zone-boundary point k = (0.5, 0, 0)", "distance_to_the_next_valence_band_eV": 0.08}, "structure": {"cell": {"a": 11.277, "b": 7.194, "c": 7.899, "beta": 102.53}, "sites": [["C", "4e", 0.0026, 0.1767, 0.1255], ["C", "4e", 0.0626, 0.0266, 0.5257], ["C", "4e", 0.0919, 0.2033, 0.6017], ["C", "4e", 0.1205, 0.7275, 0.4218], ["C", "4e", 0.1522, 0.6016, 0.9956], ["H", "4e", 0.0267, 0.0412, 0.1817], ["H", "4e", 0.1859, 0.2431, 0.6449], ["H", "4e", 0.19, 0.6342, 0.3962], ["H", "4e", 0.3755, 0.0871, 0.2397], ["H", "4e", 0.3827, 0.1705, 0.0426], ["H", "4e", 0.3875, 0.563, 0.5796], ["H", "4e", 0.5055, 0.0684, 0.173], ["O", "4e", 0.3149, 0.1213, 0.4261], ["O", "4e", 0.3417, 0.0154, 0.7238], ["O", "4e", 0.3759, 0.6981, -0.0017], ["N", "4e", 0.4122, 0.0665, 0.1317], ["S", "4e", 0.3083, 0.5382, 0.041]], "relaxed_in": "r²SCAN+rVV10", "starting_structure": "a measured one from the Crystallography Open Database"}, "ground_state": {"method": "r²SCAN+rVV10", "program": "dft", "energy_above_hull_meV_per_atom": 137, "magnetic_order": "none"}, "notes_on_the_results": {"notes": ["Electrons, whose edge lies at the zone-boundary point k = (0.5, 0, 0): 1.60 mₑ along b, 8.44 along c and 730 normal to the bc plane, with a harmonic mean of 4.04. Their density-of-states mass, with all bands and valleys, is 4.76 mₑ. At the edge's own wavevector, the next band lies 0.09 eV higher. Among the states within 0.1 eV of the edge, that vertical distance falls to zero.", "Holes, whose edge lies at the zone-boundary point k = (0.5, 0, 0): 2.21 mₑ along c, 2.27 along b and 1500 normal to the bc plane, with a harmonic mean of 3.35. Their density-of-states mass, with all bands and valleys, is 3.92 mₑ. At the edge's own wavevector, the next band lies 0.14 eV lower. Among the states within 0.1 eV of the edge, that vertical distance falls to about 0.08 eV."], "on_the_method": {"known_error": "We have no test on crystals of molecules or on bands as narrow as its electrons' and holes', whose masses depend strongly on the functional, and whose real carriers often hop as small polarons."}}, "run_times": {"this_property": ["r²SCAN+rVV10 single point with band energies, 5 runs (68 atoms, 18 k-points): from 28 s (bands at 34 k-points) to 80 s (bands at 320 k-points) on 16 vCPUs (Intel Xeon), summing to 4.5 min.", "BoltzTraP2, band interpolation and Boltzmann transport (68 atoms, 4 bands, 213 irreducible k-points): 2 s on 4 vCPUs (AMD EPYC).", "Together these used 72 vCPU-minutes."]}}